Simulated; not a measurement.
{"material": "H-WSTe (S–W–Te from the bottom) on H-WSTe (Te–W–S from the bottom), parallel", "series": ["One layer on H-WSTe (Te–W–S from the bottom), parallel, on a common lattice: the upper layer changes", "H-WSTe (S–W–Te from the bottom) on one layer, parallel, on a common lattice: the lower layer changes", "Bilayers of one compound, trigonal prismatic (H), in which one layer is the mirror image of the other: the compound changes"], "method": "Plane-wave PAW DFT in VASP, with static nuclei and a dipole correction, for a free-standing stack. It's relaxed in r²SCAN+rVV10 at 380 eV and 12×12 k-points, and again in each of rev-vdW-DF2, optB86b-vdW and LDA, on that method's own lattice. The lattice is the lone layer's. HSE06-D3(BJ) gives single points on the r²SCAN+rVV10 structures, at 350 eV and 9×9 k-points. Levels are generalised Kohn–Sham ones, on the mesh and the lines of symmetry, or for HSE06 on its mesh and at the main method's edges and valleys. Spin–orbit coupling is left out unless it's named, and starts with spin were tried in r²SCAN+rVV10. Each layer's type of structure is assumed, and it may never have been made in that form. The whole upper layer is shifted along the cell's long diagonal, and at each shift only its mean place in the plane is held. Each stacking keeps its symmetry, which in the hollows is threefold. Barriers and stresses are read from a Fourier series through those energies and slopes. Real bilayers switch by moving their walls, so the barrier gives no coercive field. The FFT grids are set by hand, so that compared runs share them, and VASP warns wherever one is under its accurate size.", "definitions": "In the eclipsed stacking the facing anions lie over each other, and the hollow ones are a third and two thirds of the cell's long diagonal from it. A stacking's letters are its planes' sites from the bottom, with capitals for the anions and a space between layers. Two layers are parallel if the sites run the same way from the first plane of each to its second. The binding energy is against the layers alone on the same lattice, per area of one interface, and a spacing is between the facing planes of atoms. The potential's step is the electrostatic potential in the vacuum above less that below, and so is positive where the dipole points up. An electron's vacuum level is that much higher below than above. The polarisation is the dipole per area, which is ε₀ times the step. The moved electrons are those that cross the middle of a gap as the layers are put together.", "known_errors": ["Against measurements, r²SCAN+rVV10's mean absolute error, as a share of their mean, is 16% for the steps of BN's and four dichalcogenides' parallel stacks of 2 to 6 layers (chiefly Wang et al., arXiv:2108.07659, and Cao et al., arXiv:2407.20303; 14 values, mostly too low; 18% in changes between like cases, with 13 of 16 the right way; mark met); 2.8% for a BN bilayer's steps up to 1.7 GPa (arXiv:2609.30491; 5 values, mostly too high; 13% in changes between like cases, with 10 of 10 the right way; mark met); 6% for the splittings at K between the layers of WSe₂ (2 values; 36% in changes between like cases, with 1 of 1 the right way; mark met); 7% for bilayers' shear modes (10 values, mostly too low; 29% in changes between like cases, with 4 of 4 the right way; mark met); 6% for their breathing modes (7 values, mostly too low; 48% in changes between like cases, with 5 of 5 the right way; mark met); 51% for a shear wall's width in WS₂ (Weston et al., arXiv:1911.12664, who don't define it; 1 value, too high; mark missed); 0.3% for hexagonal layers' lattice constants, against their bulk crystals' (11 values, mostly too high; 2.2% in changes between like cases, with 53 of 53 the right way; mark met); 1.6% for the distances between layers' middles, against their bulk crystals' (13 values, mostly too high; 3.4% in changes between like cases, with 67 of 67 the right way; mark met). The marks are our own, and were set beforehand.", "Barriers and binding energies weren't checked against measurements. In an early sample of these bilayers, the bridge's energy differs from the RPA's by 6% (40 cases, and 30% at worst) in r²SCAN+rVV10, and by 77% (40 cases, mostly above, and 124% at worst) in HSE06-D3(BJ). Neither the RPA nor HSE06-D3(BJ) has its own spacings, on which that energy depends steeply.", "The LDA has no long-range dispersion. Its binding energies in an early sample of bilayers differ from r²SCAN+rVV10's by 34% (144 cases, mostly below, and 50% at worst).", "In an early sample, Quantum ESPRESSO differs from VASP by 7% (47 cases, mostly below, and at worst −9.9 against +1.9 mV) in the step, and 11% (56 cases, mostly below, and 18% at worst) in the bridge's energy. Each such percentage is the sum of the differences' sizes over the sum of the values'. A later case can differ by more than the sample's worst.", "A Janus layer's own step differs between the codes through Quantum ESPRESSO's potentials, which were made for PBE. In one MoSSe layer its step is 11% under VASP's with PseudoDojo's and 5% over with SG15's, while harder potentials move VASP's by under 2%.", "Band edges and gaps weren't checked against measurements. These methods' gaps, HSE06's included, are usually under a free layer's quasiparticle gap."], "layers_from_the_bottom": [{"layer": "H-WSTe (Te–W–S from the bottom)", "structure": "trigonal prismatic (H)", "r²SCAN+rVV10": {"own_lattice_constant_A": 3.35, "strain_percent": 0.0, "size_of_its_own_step_V": 1.459}}, {"layer": "H-WSTe (S–W–Te from the bottom)", "structure": "trigonal prismatic (H)", "r²SCAN+rVV10": {"own_lattice_constant_A": 3.35, "strain_percent": 0.0, "size_of_its_own_step_V": 1.459}}], "symmetry": "The two hollow stackings are each other's mirror images, with the same energy and opposite dipoles. So only the first is listed, and the bridge and the eclipsed stacking have no vertical dipole.", "lattice_constant_A": {"r²SCAN+rVV10": 3.35, "rev-vdW-DF2": 3.346, "optB86b-vdW": 3.343, "LDA": 3.3}, "binding_energy_in_the_lower_hollow_meV_per_A2": {"r²SCAN+rVV10": 22.16, "LDA": 13.58}, "stackings": {"first hollow": {"sites": "AbA BcB", "spacing_A": {"r²SCAN+rVV10": 3.031, "rev-vdW-DF2": 2.948, "optB86b-vdW": 2.966, "LDA": 2.828}, "potential's_step_mV": {"r²SCAN+rVV10": -76.9, "rev-vdW-DF2": -86.6, "optB86b-vdW": -82.4, "LDA": -113.0, "HSE06-D3(BJ)": -70.3}, "upward_force_left_on_the_upper_layer_eV_per_A_per_cell": {"HSE06-D3(BJ)": -0.147}, "electrons_moved_up_1e12_per_cm2": {"r²SCAN+rVV10": [2.5]}, "rise_of_the_mean_potential_at_the_atoms_between_the_layers_mV": {"r²SCAN+rVV10": -76.5, "rev-vdW-DF2": -86.5, "rev-vdW-DF2 with spin–orbit coupling": -86.5, "optB86b-vdW": -81.9, "LDA": -112.2, "HSE06": -70.2}, "shear_mode_of_rigid_layers_per_cm": {"r²SCAN+rVV10": 14.9, "rev-vdW-DF2": 15.7, "optB86b-vdW": 15.4, "LDA": 17.2}, "breathing_mode_of_rigid_layers_per_cm": {"r²SCAN+rVV10": 26.2, "rev-vdW-DF2": 27.2, "optB86b-vdW": 26.5, "LDA": 28.0}, "gap_eV": {"r²SCAN+rVV10": 0.597, "rev-vdW-DF2": 0.436, "optB86b-vdW": 0.464, "LDA": 0.276, "HSE06": 0.963}, "valence_and_conduction_edges_against_the_vacuum_above_eV": {"r²SCAN+rVV10": [-3.787, -3.19], "rev-vdW-DF2": [-3.839, -3.403], "optB86b-vdW": [-3.81, -3.346], "LDA": [-3.744, -3.468], "HSE06": [-3.941, -2.978]}, "their_places": {"r²SCAN+rVV10": ["Γ, with 47% and 53% on the layers from the bottom", "K, with 100% and 0% on the layers from the bottom"], "rev-vdW-DF2 with spin–orbit coupling": ["Γ, with 47% and 53% on the layers from the bottom", "0.56 of the way from Γ to K, with 71% and 29% on the layers from the bottom"], "HSE06": ["Γ, with 47% and 53% on the layers from the bottom", "K, with 100% and 0% on the layers from the bottom"]}, "splitting_of_the_top_two_filled_levels_at_K_meV": {"r²SCAN+rVV10": 78.0, "rev-vdW-DF2": 88.0, "rev-vdW-DF2 with spin–orbit coupling": 88.0, "optB86b-vdW": 83.0, "LDA": 115.0, "HSE06": 71.0}}, "bridge": {"sites": "midway between the hollows", "energy_over_the_first_hollow_meV_per_cell": {"r²SCAN+rVV10": 17.31, "LDA": 20.85, "HSE06-D3(BJ)": 30.43}, "spacing_A": {"r²SCAN+rVV10": 3.141, "LDA": 2.96}, "upward_force_left_on_the_upper_layer_eV_per_A_per_cell": {"HSE06-D3(BJ)": -0.138}}, "eclipsed": {"sites": "AbA AbA", "energy_over_the_first_hollow_meV_per_cell": {"r²SCAN+rVV10": 82.23, "optB86b-vdW": 82.74, "LDA": 80.57, "HSE06-D3(BJ)": 148.39}, "spacing_A": {"r²SCAN+rVV10": 3.682, "rev-vdW-DF2": 3.604, "optB86b-vdW": 3.611, "LDA": 3.612}, "upward_force_left_on_the_upper_layer_eV_per_A_per_cell": {"HSE06-D3(BJ)": -0.11}}}, "sliding_between_the_hollows": {"change_in_the_step_from_the_first_to_the_second_mV": {"r²SCAN+rVV10": 153.8, "rev-vdW-DF2": 173.3, "optB86b-vdW": 164.7, "LDA": 225.9, "HSE06-D3(BJ)": 140.5}, "half_the_change_in_polarisation_pC_per_m": {"r²SCAN+rVV10": 0.681, "rev-vdW-DF2": 0.767, "optB86b-vdW": 0.729, "LDA": 1.0, "HSE06-D3(BJ)": 0.622}, "methods_agree_on_that_change's_sign": "yes", "barrier_from_the_lower_hollow_meV_per_cell": {"r²SCAN+rVV10": 17.31, "LDA": 20.85}, "barrier_from_the_lower_hollow_meV_per_A2": {"r²SCAN+rVV10": 1.782, "LDA": 2.211}, "largest_shear_stress_out_of_the_lower_hollow_MPa": {"r²SCAN+rVV10": 465.0, "optB86b-vdW": 483.0, "LDA": 593.0}}, "lone_wall_between_opposite_domains": {"model": "These are worked out from each method's sliding curve and the layer's stiffness, by the continuum Frenkel–Kontorova model of two flat sheets that share the strain, and not from a cell with a wall in it. A shear wall runs along the slip, and a tensile one across it. The width is the slip over its steepest gradient.", "layer's_C11_and_C12_N_per_m": {"r²SCAN+rVV10": [125.8, 21.8], "rev-vdW-DF2": [120.4, 20.3], "optB86b-vdW": [121.4, 20.5], "LDA": [129.4, 21.4]}, "shear_wall's_energy_eV_per_nm": {"r²SCAN+rVV10": 0.981, "rev-vdW-DF2": 1.004, "optB86b-vdW": 0.984, "LDA": 1.105}, "shear_wall's_width_nm": {"r²SCAN+rVV10": 4.13, "rev-vdW-DF2": 3.88, "optB86b-vdW": 3.99, "LDA": 3.72}, "tensile_wall's_energy_eV_per_nm": {"r²SCAN+rVV10": 1.527, "rev-vdW-DF2": 1.557, "optB86b-vdW": 1.527, "LDA": 1.711}, "tensile_wall's_width_nm": {"r²SCAN+rVV10": 6.42, "rev-vdW-DF2": 6.02, "optB86b-vdW": 6.19, "LDA": 5.76}}, "r²SCAN+rVV10_along_the_long_diagonal": {"shift_from_the_eclipsed_stacking_A": [0.0, 0.967, 1.934, 2.418, 2.901], "energy_meV_per_cell": [82.23, 52.67, 0.0, 9.87, 17.31], "spacing_A": [3.682, 3.408, 3.031, 3.089, 3.141], "potential's_step_mV": [0.0, -12.7, -76.9, -49.9, 0.0]}, "second_code": {"method": "rev-vdW-DF2 in Quantum ESPRESSO, with PseudoDojo's norm-conserving potentials at 90 Ry, on VASP's structures", "bridge's_energy_over_the_first_hollow_meV_per_cell": {"Quantum ESPRESSO": 18.13}, "first_hollow's_step_mV": {"VASP": -86.6, "Quantum ESPRESSO": -87.8}}, "r²SCAN+rVV10_structure_in_the_first_hollow": {"cell_A": [[2.9011, -1.675, 0.0], [2.9011, 1.675, 0.0], [0.0, 0.0, 24.0]], "fractional_positions": {"Te": "0.0000 0.0000 0.2964; 0.3333 0.3333 0.7036", "W": "0.3333 0.3333 0.3753; 0.6667 0.6667 0.6247", "S": "0.0000 0.0000 0.4369; 0.3333 0.3333 0.5631"}}, "run_times": ["rev-vdW-DF2 single point in Quantum ESPRESSO, 2 runs (6 atoms): 294 to 296 s each on 16 vCPUs (AMD EPYC, Intel Xeon)."]}